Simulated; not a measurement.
{"material": "P-6m2 MoP(10-10) on P6₃/mmc Ti₂AlC(0001)", "family": "joints between two conductors", "design": {"substrate": "Ti2AlC", "film": "MoP", "fit": 1}, "method": "One abrupt interface between two stoichiometric slabs in vacuum, at 0 K, with the film strained to the substrate. Indices are on the axes of each space group's standard setting. Each crystal was relaxed beforehand in r²SCAN+rVV10 in VASP. The learned potential PET-MAD ranked its faces and endings, and with D3 chose the arrangement, and but for magnetic metals and some other magnets set the film's thinning and inner displacements and each slab's far face, which DFT holds as they are. r²SCAN+rVV10 in our DFT code (PAW, 480 eV, dipole correction) relaxed up to 6 Å on each side of the interface, and the same atoms of each slab alone, for up to three pairs of endings. The values are those of the pair with the highest work of separation less the cost of its two cuts, which is the potential's less what the bare slabs gain in DFT.", "check_against_measurements": {"summary": "The works were compared with published values for 30 pairs. The 6 pairs of solid elements, whose values rest on estimated surface energies, were 0.27 J/m² off (root mean square), but the 24 of a metal on a carbide, nitride or boride, mostly measured as liquid drops and then raised by 28% (the median by which the solid metals' calculated surface energies exceed their liquids' measured surface tensions), were 1.3 J/m² too high on average, and their differences hardly beat predicting none (1.15 against 1.26 J/m²). The work functions of 41 faces, nearly all of elements, were 0.31 eV off, and 0.11 eV too low on average. Works between other compounds, and the distance, are unchecked. About a fifth of the library was added after this comparison: most of its magnets, ordered alloys and semimetals, every crystal of over 24 atoms, and those with Pr, Nd or a noble gas.", "properties": {"work of separation": {"bar": "missed, with an error in a change of 1.18 J/m², against a bar of 0.45 and 1.44 for predicting no change", "least_change_taken_as_resolved": "1.45 J/m²"}, "contact potential": {"bar": "missed, with an error in a change of 0.41 eV, against a bar of 0.30 and 0.82 for predicting no change", "least_change_taken_as_resolved": "0.45 eV"}}}, "warnings": ["Nothing tests how far the two crystals would react in time, or whether this interface could be grown. Other faces, endings or oxygen contents can give very different values."], "substrate": {"formula": "Ti2AlC", "space_group": "P6_3/mmc", "lattice_lengths_A": [3.052, 3.052, 13.682], "face": "(0001)", "cells_in_the_ending": 1, "outer_planes_before_relaxing": "Ti, C at 1.1 Å, Ti at 2.3 Å", "on_the_relaxed_bare_face": "each element's outermost atom lies at a depth of 0.0 Å for Ti, 1.1 Å for C and 4.6 Å for Al", "bare_work_function_eV": 4.82}, "film": {"formula": "MoP", "space_group": "P-6m2", "lattice_lengths_A": [3.229, 3.229, 3.18], "face": "(10-10)", "cells_in_the_ending": 1, "outer_planes_before_relaxing": "P, Mo at 0.9 Å, P at 2.8 Å", "on_the_relaxed_bare_face": "each element's outermost atom lies at a depth of 0.0 Å for P and 1.1 Å for Mo", "note": "The lattice lengths are the unstrained crystal's, and the bare levels the strained film's.", "bare_work_function_eV": 5.38}, "fit": "5 cells of MoP(10-10) on 6 of Ti₂AlC(0001), with [0001] along [11-20], in 48.4 Å² and 98 atoms; the film is strained by −1.8% and −4.0% in the plane and +2.4% along its normal", "values": {"work_of_separation_J_per_m2": 4.98, "shortest_distance_across_A": 2.33, "contact_potential_eV": 0.57}, "standard_errors": {}, "definitions": {"work_of_separation_J_per_m2": "The energy to part the interface into two relaxed slabs, with the film still strained.", "shortest_distance_across_A": "The shortest distance between an atom of the substrate and one of the film.", "contact_potential_eV": "The film's work function less the substrate's, on the bare faces that join."}, "search": ["the learned potential PET-MAD, with D3's dispersion, relaxed 32 placings of 2 pairs of endings, and has a work of separation of 5.32 J/m² for this one", "Ti₂AlC ends, before relaxing and in one cell of its face, in Ti, C at 1.1 Å, Ti at 2.3 Å", "MoP ends, before relaxing and in one cell of its face, in P, Mo at 0.9 Å, P at 2.8 Å"], "other_endings": [], "bonding": "shortest distance across 2.33 Å (P–Ti, the film's atom first); contacts within 1.17 times their covalent radii and 0.7 Å of both atoms' shortest: P–Ti 24.8 per nm² at 2.33–3.02 Å, Mo–Ti 4.1 per nm² at 3.12–3.16 Å", "structure": {"cell_A": [[3.052, 0.0, 0.0], [0.0, 15.859, 0.0], [0.0, 0.0, 40.32]], "symbols": "Al Ti C Ti Al Ti C Ti Al Ti C Ti Al Ti C Ti Al Ti C Ti Al Ti C Ti Al Ti C Ti Al Ti C Ti Al Ti C Ti Al Ti C Ti Al Ti C Ti Al Ti C Ti Mo P Mo P Mo P Mo P Mo P Mo P Mo P Mo P Mo P Mo P Mo P Mo P Mo P Mo P Mo P Mo P Mo P Mo P Mo P Mo P Mo P Mo P Mo P Mo P Mo P", "substrate_atoms": 48, "positions_from_the_learned_potential_A": [[0.01, 1.76, 7.35], [1.53, 0.88, 9.58], [0.0, 15.86, 10.74], [0.0, 1.76, 11.89], [1.53, 0.88, 14.14], [0.0, 1.76, 16.29], [0.0, 0.03, 17.4], [1.53, 0.87, 18.61], [1.53, 4.4, 7.35], [0.0, 3.52, 9.58], [1.53, 2.64, 10.74], [1.53, 4.4, 11.89], [3.05, 3.52, 14.14], [1.53, 4.42, 16.39], [1.53, 2.61, 17.44], [0.0, 3.38, 18.59], [0.01, 7.05, 7.35], [1.53, 6.17, 9.58], [0.0, 5.29, 10.74], [0.0, 7.05, 11.89], [1.53, 6.17, 14.14], [0.0, 7.03, 16.47], [0.0, 5.24, 17.58], [1.53, 6.1, 18.81], [1.53, 9.69, 7.35], [0.0, 8.81, 9.58], [1.53, 7.93, 10.74], [1.53, 9.69, 11.89], [3.05, 8.81, 14.14], [1.53, 9.69, 16.47], [1.53, 7.91, 17.64], [0.0, 8.81, 18.77], [0.01, 12.33, 7.35], [1.53, 11.45, 9.58], [0.0, 10.57, 10.74], [0.0, 12.33, 11.89], [1.53, 11.45, 14.14], [0.0, 12.32, 16.43], [0.0, 10.59, 17.58], [1.53, 11.51, 18.82], [1.53, 14.98, 7.35], [0.0, 14.1, 9.58], [1.53, 13.21, 10.74], [1.53, 14.98, 11.89], [3.05, 14.1, 14.14], [1.53, 14.97, 16.31], [1.53, 13.24, 17.56], [0.0, 14.23, 18.59], [1.53, 8.77, 32.97], [0.0, 10.35, 32.19], [1.53, 10.36, 30.27], [0.0, 11.95, 29.3], [1.53, 8.77, 27.42], [0.0, 10.36, 26.44], [1.53, 10.33, 24.59], [0.0, 11.94, 23.71], [1.53, 11.85, 21.9], [0.0, 10.41, 20.71], [1.53, 5.6, 32.97], [0.0, 7.18, 32.19], [1.53, 7.19, 30.27], [0.0, 8.77, 29.3], [1.53, 5.6, 27.42], [0.0, 7.19, 26.44], [1.53, 7.21, 24.58], [0.0, 8.77, 23.57], [1.53, 8.76, 21.7], [3.05, 7.13, 20.68], [1.53, 2.43, 32.97], [0.0, 4.01, 32.19], [1.53, 4.01, 30.27], [0.0, 5.6, 29.3], [1.53, 2.43, 27.42], [0.0, 4.01, 26.44], [1.53, 3.98, 24.57], [0.0, 5.6, 23.7], [1.53, 5.68, 21.89], [0.0, 4.22, 20.77], [1.53, 15.11, 32.97], [0.0, 0.84, 32.19], [1.53, 0.84, 30.27], [0.0, 2.43, 29.3], [1.53, 15.11, 27.42], [0.0, 0.84, 26.44], [1.53, 0.83, 24.51], [0.0, 2.42, 23.51], [1.53, 2.47, 21.63], [3.05, 0.85, 20.59], [1.53, 11.94, 32.97], [0.0, 13.53, 32.19], [1.53, 13.53, 30.27], [0.0, 15.12, 29.3], [1.53, 11.94, 27.42], [0.0, 13.53, 26.44], [1.53, 13.56, 24.57], [3.05, 15.12, 23.49], [1.53, 15.06, 21.6], [3.05, 13.27, 20.74]], "relaxed_positions_A": [[0.01, 1.76, 7.35], [1.53, 0.88, 9.58], [0.0, 15.86, 10.74], [0.0, 1.76, 11.89], [1.53, 0.88, 14.14], [0.0, 1.77, 16.31], [0.0, 0.03, 17.4], [1.53, 0.86, 18.61], [1.53, 4.4, 7.35], [0.0, 3.52, 9.58], [1.53, 2.64, 10.74], [1.53, 4.4, 11.89], [3.05, 3.52, 14.14], [1.53, 4.43, 16.42], [1.53, 2.62, 17.47], [0.0, 3.4, 18.62], [0.01, 7.05, 7.35], [1.53, 6.17, 9.58], [0.0, 5.29, 10.74], [0.0, 7.05, 11.89], [1.53, 6.17, 14.14], [0.0, 7.05, 16.46], [0.0, 5.26, 17.61], [1.53, 6.17, 18.79], [1.53, 9.69, 7.35], [0.0, 8.81, 9.58], [1.53, 7.93, 10.74], [1.53, 9.69, 11.89], [3.05, 8.81, 14.14], [1.53, 9.7, 16.48], [1.53, 7.92, 17.63], [0.0, 8.83, 18.79], [0.01, 12.33, 7.35], [1.53, 11.45, 9.58], [0.0, 10.57, 10.74], [0.0, 12.33, 11.89], [1.53, 11.45, 14.14], [0.0, 12.33, 16.43], [0.0, 10.6, 17.59], [1.53, 11.49, 18.84], [1.53, 14.98, 7.35], [0.0, 14.1, 9.58], [1.53, 13.21, 10.74], [1.53, 14.98, 11.89], [3.05, 14.1, 14.14], [1.53, 14.96, 16.34], [1.53, 13.23, 17.59], [0.0, 14.22, 18.62], [1.53, 8.74, 33.04], [0.0, 10.32, 32.26], [1.53, 10.33, 30.34], [-0.0, 11.91, 29.37], [1.53, 8.74, 27.49], [0.0, 10.33, 26.51], [1.53, 10.3, 24.64], [0.0, 11.92, 23.77], [1.53, 11.84, 21.93], [0.0, 10.41, 20.72], [1.53, 5.57, 33.04], [0.0, 7.15, 32.26], [1.53, 7.15, 30.34], [-0.0, 8.74, 29.37], [1.53, 5.57, 27.49], [0.0, 7.15, 26.51], [1.53, 7.18, 24.64], [0.0, 8.74, 23.59], [1.53, 8.75, 21.71], [3.05, 7.09, 20.68], [1.53, 2.39, 33.04], [0.0, 3.98, 32.26], [1.53, 3.98, 30.34], [-0.0, 5.57, 29.37], [1.53, 2.4, 27.49], [0.0, 3.98, 26.51], [1.53, 3.95, 24.63], [0.0, 5.57, 23.74], [1.53, 5.65, 21.9], [0.0, 4.14, 20.83], [1.53, 15.08, 33.04], [0.0, 0.81, 32.26], [1.53, 0.81, 30.34], [-0.0, 2.4, 29.37], [1.53, 15.08, 27.49], [0.0, 0.81, 26.51], [1.53, 0.8, 24.58], [0.0, 2.38, 23.58], [1.53, 2.41, 21.7], [3.05, 0.84, 20.59], [1.53, 11.91, 33.04], [0.0, 13.49, 32.26], [1.53, 13.5, 30.34], [-0.0, 15.09, 29.37], [1.53, 11.91, 27.49], [0.0, 13.5, 26.51], [1.53, 13.54, 24.62], [3.05, 15.09, 23.51], [1.53, 15.04, 21.6], [3.05, 13.25, 20.75]], "largest_force_eV_per_A": 0.043}, "run_times": ["structure search with the learned potential PET-MAD and D3 (98 atoms): 106 s on 16 vCPUs (AMD EPYC).", "r²SCAN+rVV10 relaxation of a slab in our DFT code, 3 runs (48 to 98 atoms): 56 to 265 s each on 16 vCPUs (AMD EPYC, Intel Xeon).", "r²SCAN+rVV10 single point of a slab in our DFT code, 3 runs (48 to 98 atoms): 17 to 97 s each on 16 vCPUs (AMD EPYC)."]}